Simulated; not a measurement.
{"formula": "LiAlGeS4", "space_group": "I-4", "property": "electric field gradients and quadrupole couplings", "method": {"name": "r²SCAN", "program": "dft", "known_error": "In our tests on 74 crystals, 83 quadrupole couplings of various elements lay typically 10% from the measured ones, and within 25% four times in five, though small ones can be far off."}, "notes": ["The gradients are for atoms at rest. Vzz is the tensor's principal value of largest size. A coupling is the size of eQVzz/h, for the isotope's tabulated quadrupole moment Q (Stone, IAEA, INDC(NDS)-0833, 2021).", "The remaining notes are on the crystal's structure and ground state.", "The gap in r²SCAN is typically 20 to 30% too narrow, by our tests."], "values": {"sites": {"Li": {"Vzz_1e21_V_per_m2": 0.103, "asymmetry": 0.0, "isotope": "7Li", "quadrupole_coupling_size_MHz": 0.1, "highest_NQR_line_MHz": 0.05}, "Al": {"Vzz_1e21_V_per_m2": 0.54, "asymmetry": 0.0, "Vzz_axis": "along c", "isotope": "27Al", "quadrupole_coupling_size_MHz": 1.9, "highest_NQR_line_MHz": 0.571}, "Ge": {"Vzz_1e21_V_per_m2": 0.139, "asymmetry": 0.0, "isotope": "73Ge", "quadrupole_coupling_size_MHz": 0.661, "highest_NQR_line_MHz": 0.11}, "S": {"Vzz_1e21_V_per_m2": 14.4, "asymmetry": 0.64, "isotope": "33S", "quadrupole_coupling_size_MHz": 24.1, "highest_NQR_line_MHz": 12.9}}}, "structure": {"cell": {"a": 5.556, "c": 9.741}, "sites": [["Li", "2a", 0, 0, 0], ["Al", "2c", 0, 0.5, 0.25], ["Ge", "2b", 0, 0, 0.5], ["S", "8g", 0.2281, 0.2351, 0.3684]], "relaxed_in": "r²SCAN", "starting_structure": "a calculated one, made by putting other elements into a structure from the Materials Project or the Crystallography Open Database and relaxing it with the learned potential PET-OMat"}, "ground_state": {"method": "r²SCAN", "program": "dft", "energy_above_hull_meV_per_atom": 17, "magnetic_order": "none"}, "notes_on_the_results": {"notes": ["By Löwdin's projections, Al's p orbital along the axis of Vzz holds 0.54 electrons, and the two across it 0.54 each on average. These counts move charge from anions to cations, so they compare only between sites with like neighbours, and to about 0.03 electron. In our tests an imbalance of under 0.2 electron followed the gradient poorly."]}, "run_times": {"this_property": ["r²SCAN single point with electric field gradients (7 atoms, 245 k-points): 8 s on 4 vCPUs (Intel Xeon).", "r²SCAN single point (7 atoms, 245 k-points): 11 s on 4 vCPUs (Intel Xeon).", "Together these used 76 vCPU-seconds."]}}